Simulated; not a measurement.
{"formula": "Na4Sn2Si3O12", "space_group": "R-3c", "property": "phonon spectrum", "method": {"name": "harmonic phonons by finite displacements in r²SCAN", "program": "The DFT code for the forces and phonopy 4.13 for the interpolation, with our own scripts for the force constants and sums", "known_error": "In our tests of r²SCAN on insulators without moments, the highest optical frequency at Γ, without any longitudinal shift, was typically 1.3% from the measured one (91 crystals) and the entropy at 298 K 1.2% (62), with nine in ten within about 6 and 4%, but one soft polar mode was 30% too low."}, "notes": ["The force constants are from frozen waves at 4 distinct wavevectors, on a superlattice that is at least 17 Å across.", "The LO–TO splitting is from Born charges and ε∞ found by perturbation theory with r²SCAN.", "The optical frequencies at Γ are without the shift of the longitudinal modes.", "The sums over the modes are given whether or not the crystal survives to each temperature, and leave out anharmonicity and thermal expansion.", "An instability between the calculated wavevectors could be missed, as could a weak one to a uniform strain.", "The Debye temperature is that of a Debye spectrum with the same mean frequency, and can lie far from the usual one, which rests on the sound waves.", "The dispersion's lines are in the reciprocal axes of the conventional cell, and run from Γ up to the wave that doubles the primitive cell. A point with * is interpolated, which is least sure for the lowest branches, and can make a real mode imaginary. At ζ = 0 the longitudinal modes have their shift for that direction. Only the lowest and the highest modes are listed, and … stands for the rest.", "Wavevectors q are in the reciprocal axes of the conventional cell.", "The values leave out spin–orbit coupling.", "The remaining notes are on the crystal's structure and ground state.", "The gap in r²SCAN is typically 20 to 30% too narrow, by our tests."], "structure": {"cell": {"a": 9.07, "c": 21.816}, "sites": [["Na", "6b", 0, 0, 0], ["Na", "18e", 0.3686, 0, 0.25], ["Sn", "12c", 0, 0, 0.1456], ["Si", "18e", 0.7054, 0, 0.25], ["O", "36f", 0.0203, 0.1839, 0.4157], ["O", "36f", 0.024, 0.2066, 0.689]], "relaxed_in": "r²SCAN", "starting_structure": "a calculated one from the Materials Project"}, "values": {"has_imaginary_modes": false, "highest_frequency_cm-1": 1122, "optical_frequencies_at_gamma_cm-1": [33, 65, 65, 71, 71, 90, 92, 92, 104, 104, 106, 131, 132, 132, 134, 138, 138, 149, 149, 149, 152, 157, 157, 159, 159, 160, 160, 164, 166, 172, 172, 176, 176, 180, 187, 188, 194, 194, 205, 206, 209, 209, 215, 219, 225, 225, 239, 239, 239, 239, 243, 260, 263, 263, 263, 278, 278, 291, 298, 320, 320, 320, 320, 334, 334, 370, 372, 372, 374, 374, 374, 390, 390, 400, 400, 403, 414, 418, 418, 422, 427, 467, 467, 485, 490, 490, 494, 518, 518, 519, 519, 520, 531, 565, 584, 584, 611, 611, 625, 888, 888, 894, 894, 913, 913, 915, 915, 939, 950, 955, 959, 959, 966, 966, 967, 967, 970, 978, 978, 988, 1065, 1076, 1081], "highest_longitudinal_frequency_at_gamma_cm-1": 1122, "frequencies_at_zone_boundary_cm-1": {"q = (0, 1/2, 1)": [53, 70, 71, 78, 79, 85, 88, 89, 92, 93, 98, 100, 101, 103, 112, 114, 122, 122, 124, 126, 129, 129, 139, 140, 147, 147, 149, 154, 159, 167, 167, 170, 172, 182, 186, 192, 197, 199, 200, 205, 206, 206, 208, 212, 217, 221, 222, 223, 229, 232, 232, 235, 235, 245, 246, 250, 258, 273, 274, 278, 308, 311, 312, 318, 330, 331, 334, 352, 358, 361, 364, 374, 379, 384, 384, 389, 400, 403, 414, 417, 419, 420, 422, 428, 470, 481, 482, 488, 498, 506, 509, 512, 516, 518, 524, 531, 581, 595, 599, 600, 604, 616, 890, 895, 899, 908, 912, 914, 918, 932, 947, 952, 953, 953, 961, 962, 963, 964, 968, 968, 972, 980, 1040, 1074, 1075, 1102], "q = (1/2, 0, 1/2)": [60, 60, 75, 75, 78, 78, 82, 82, 91, 91, 95, 95, 100, 100, 104, 104, 111, 111, 142, 142, 150, 150, 152, 152, 157, 157, 158, 158, 165, 165, 168, 168, 170, 170, 180, 180, 190, 190, 199, 199, 204, 204, 206, 206, 210, 210, 220, 220, 224, 224, 233, 233, 244, 244, 254, 254, 262, 262, 276, 276, 313, 313, 318, 318, 329, 329, 345, 345, 356, 356, 370, 370, 384, 384, 390, 390, 408, 408, 415, 415, 417, 417, 424, 424, 470, 470, 489, 489, 504, 504, 509, 509, 519, 519, 523, 523, 584, 584, 595, 595, 617, 617, 899, 899, 903, 903, 906, 906, 919, 919, 946, 946, 951, 951, 963, 963, 964, 964, 976, 976, 981, 981, 1065, 1065, 1081, 1081], "q = (0, 0, 3/2)": [70, 70, 71, 71, 71, 71, 92, 92, 92, 92, 99, 99, 99, 99, 107, 107, 133, 133, 138, 138, 138, 138, 142, 142, 148, 148, 148, 148, 161, 161, 165, 165, 165, 165, 184, 184, 200, 200, 200, 200, 207, 207, 216, 216, 219, 219, 219, 219, 234, 234, 235, 235, 235, 235, 266, 266, 270, 270, 270, 270, 291, 291, 321, 321, 321, 321, 348, 348, 348, 348, 378, 378, 378, 378, 390, 390, 409, 409, 412, 412, 412, 412, 428, 428, 487, 487, 487, 487, 490, 490, 514, 514, 514, 514, 526, 526, 597, 597, 597, 597, 611, 611, 898, 898, 898, 898, 909, 909, 909, 909, 957, 957, 961, 961, 961, 961, 966, 966, 972, 972, 972, 972, 1037, 1037, 1105, 1105]}, "dispersion_cm-1": {"(ζ, 0, 0)": {"ζ = 0": [0, 0, 0, 33, 65, 65, 71, 73, 90, 92, 92, 104, 104, 106, 131, 132, 132, 134, 138, 139, "…", 988, 1065, 1065, 1076, 1081], "ζ = 3/4*": [56, 60, 66, 72, 76, 76, 84, 86, 90, 93, 96, 98, 103, 104, 105, "…", 979, 1035, 1057, 1089, 1105], "ζ = 3/2": [53, 70, 71, 78, 79, 85, 88, 89, 92, 93, 98, 100, 101, 103, 112, "…", 980, 1040, 1074, 1075, 1102]}, "(ζ, ζ, 0)": {"ζ = 0": [0, 0, 0, 33, 65, 65, 71, 73, 90, 92, 92, 104, 104, 106, 131, 132, 132, 134, 138, 139, "…", 988, 1065, 1065, 1076, 1081], "ζ = 1/3*": [60, 63, 67, 72, 74, 78, 82, 87, 88, 90, 95, 96, 100, 105, 106, "…", 981, 1052, 1073, 1076, 1092], "ζ = 1/2": [53, 70, 71, 78, 79, 85, 88, 89, 92, 93, 98, 100, 101, 103, 112, "…", 980, 1040, 1074, 1075, 1102]}, "(0, 0, ζ)": {"ζ = 0": [0, 0, 0, 33, 65, 65, 71, 71, 92, 92, 104, 104, 106, 111, 131, 132, 132, 134, 138, 138, 149, 149, 149, 152, "…", 988, 1001, 1065, 1076, 1122], "ζ = 3/4*": [45, 47, 47, 63, 65, 65, 78, 78, 89, 89, 102, 102, 106, 111, 125, 126, 130, 130, 135, 135, 142, 142, 147, "…", 979, 1013, 1057, 1087, 1117], "ζ = 3/2": [70, 70, 71, 71, 71, 71, 92, 92, 92, 92, 99, 99, 99, 99, 107, 107, 133, 133, 138, 138, 138, 138, 142, 142, 148, 148, 148, 148, 161, 161, 165, 165, 165, 165, 184, 184, 200, 200, 200, 200, 207, 207, 216, 216, "…", 961, 961, 961, 961, 966, 966, 972, 972, 972, 972, 1037, 1037, 1105, 1105]}}, "density_of_states": {"bin_width_cm-1": 100, "percent_of_modes": [10, 21, 17, 13, 10, 8, 2, 0, 2, 14, 3, 0]}, "mean_frequency_cm-1": 409, "mean_frequency_by_element_cm-1": {"Na": 166, "Sn": 222, "Si": 599, "O": 474}, "debye_temperature_of_the_mean_frequency_K": 785, "widest_gap_cm-1": 263, "branch_groups": [{"branches": 84, "range_cm-1": [0, 428], "kinetic_energy_percent": {"O": 52, "Na": 28, "Sn": 13}}, {"branches": 12, "range_cm-1": [467, 531], "kinetic_energy_percent": {"O": 56, "Si": 39}}, {"branches": 6, "range_cm-1": [565, 625], "kinetic_energy_percent": {"O": 62, "Si": 34}}, {"branches": 20, "range_cm-1": [888, 988], "kinetic_energy_percent": {"O": 74, "Si": 25}}, {"branches": 4, "range_cm-1": [1001, 1122], "kinetic_energy_percent": {"O": 68, "Si": 32}}], "zero_point_energy_meV_per_atom": 76.1, "vibrational_free_energy_meV_per_atom": {"50 K": 76, "100 K": 74, "200 K": 64, "298 K": 48, "600 K": -38, "1000 K": -206}, "vibrational_entropy_J_per_K_mol_atoms": {"50 K": 1.4, "100 K": 5.3, "200 K": 13.3, "298 K": 19.8, "600 K": 34.0, "1000 K": 45.9}, "isochoric_heat_capacity_J_per_K_mol_atoms": {"50 K": 3.3, "100 K": 8.3, "200 K": 14.6, "298 K": 18.0, "600 K": 22.4, "1000 K": 23.9}, "isochoric_specific_heat_at_298_K_J_per_g_K": 0.623, "mean_on_site_force_constant_N_per_m": {"Na": 44, "Sn": 475, "Si": 744, "O": 302}, "rms_displacement_along_one_axis_at_298_K_Å": {"Na": 0.143, "Sn": 0.06, "Si": 0.065, "O": 0.106}, "rms_displacement_along_one_axis_at_0_K_Å": {"Na": 0.073, "Sn": 0.03, "Si": 0.04, "O": 0.062}, "rms_displacement_by_axis_at_298_K_Å": {"Na": {"c": 0.179, "perpendicular to c": 0.121}, "Sn": {"c": 0.058, "perpendicular to c": 0.06}, "Si": {"c": 0.073, "perpendicular to c": 0.06}, "O": {"c": 0.104, "perpendicular to c": 0.108}}}, "ground_state": {"method": "r²SCAN", "program": "dft", "energy_above_hull_meV_per_atom": 5, "magnetic_order": "none"}, "notes_on_the_results": {"notes": ["The zone's boundary is listed only where a wave doubles the cell. The softest mode there has 51% of its kinetic energy on Na, 37% on O and 12% on Sn. Na moves furthest."]}, "run_times": {"this_property": ["r²SCAN single point (42 atoms, 32 k-points): 27 s on 4 vCPUs (AMD EPYC).", "r²SCAN single point, 101 runs: from 16 s (42 atoms, 32 k-points) to 45 s (84 atoms, 16 k-points) on 16 vCPUs, summing to 51 min.", "r²SCAN DFPT permittivity and Born charges with their ground state (42 atoms, 3×3×3 k-mesh, further k-points of its own for the field's response): 22 s on 16 vCPUs (AMD EPYC).", "phonopy, phonon spectrum and thermal properties from given force constants (42 atoms): 11 s on 4 vCPUs (AMD EPYC).", "phonopy, phonon density of states from given force constants (42 atoms): 6 s on 4 vCPUs (AMD EPYC).", "phonopy, phonon dispersion from given force constants (42 atoms): 3 s on 4 vCPUs (AMD EPYC).", "Together these used 14 vCPU-hours."]}}